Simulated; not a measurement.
{"formula": "Zr2GaAl5", "space_group": "Pbam", "property": "electric field gradients and quadrupole couplings", "method": {"name": "r²SCAN", "program": "dft", "known_error": "In our tests on 74 crystals, 83 quadrupole couplings of various elements lay typically 10% from the measured ones, and within 25% four times in five, though small ones can be far off."}, "notes": ["The gradients are for atoms at rest. Vzz is the tensor's principal value of largest size. A coupling is the size of eQVzz/h, for the isotope's tabulated quadrupole moment Q (Stone, IAEA, INDC(NDS)-0833, 2021). A site's number counts its element's sites in the structure's order."], "caution": "Some of these results are doubtful; see the notes after them.", "values": {"sites": {"Zr": {"Vzz_1e21_V_per_m2": -0.16, "asymmetry": 0.56, "isotope": "91Zr", "quadrupole_coupling_size_MHz": 0.693, "highest_NQR_line_MHz": 0.197}, "Ga": {"Vzz_1e21_V_per_m2": 6.37, "asymmetry": 0.02, "isotope": "69Ga", "quadrupole_coupling_size_MHz": 26.3, "highest_NQR_line_MHz": 13.2}, "Al1": {"Vzz_1e21_V_per_m2": 2.24, "asymmetry": 0.17, "Vzz_axis": "at 53° to its shortest bond (to Al)", "isotope": "27Al", "quadrupole_coupling_size_MHz": 7.94, "highest_NQR_line_MHz": 2.37}, "Al2": {"Vzz_1e21_V_per_m2": 2.2, "asymmetry": 0.23, "Vzz_axis": "along c", "isotope": "27Al", "quadrupole_coupling_size_MHz": 7.8, "highest_NQR_line_MHz": 2.31}, "Al3": {"Vzz_1e21_V_per_m2": 2.18, "asymmetry": 0.09, "Vzz_axis": "at 46° to its shortest bond (to Al)", "isotope": "27Al", "quadrupole_coupling_size_MHz": 7.71, "highest_NQR_line_MHz": 2.31}}}, "structure": {"cell": {"a": 5.766, "b": 11.54, "c": 4.084}, "sites": [["Zr", "4g", 0.2473, 0.1242, 0], ["Ga", "2b", 0, 0, 0.5], ["Al", "2d", 0, 0.5, 0.5], ["Al", "4g", 0.2469, 0.3737, 0], ["Al", "4h", 0.0009, 0.7494, 0.5]], "relaxed_in": "r²SCAN", "starting_structure": "a calculated one from the Alexandria database"}, "ground_state": {"method": "r²SCAN", "program": "dft", "energy_above_hull_meV_per_atom": 37, "magnetic_order": "none"}, "notes_on_the_results": {"notes": ["By Löwdin's projections, Al1's p orbital along the axis of Vzz holds 0.63 electrons, and the two across it 0.75 each on average; Al2's p orbital along the axis of Vzz holds 0.63 electrons, and the two across it 0.75 each on average; Al3's p orbital along the axis of Vzz holds 0.64 electrons, and the two across it 0.76 each on average. These counts move charge from anions to cations, so they compare only between sites with like neighbours, and to about 0.03 electron. In our tests an imbalance of under 0.2 electron followed the gradient poorly.", "At Zr and Ga, a coarser mesh of k-points may change the gradient by up to a quarter, or by 0.04 × 10²¹ V/m² where it is small."]}, "run_times": {"this_property": ["r²SCAN single point with electric field gradients, 2 runs (16 atoms): 10 s (324 k-points) and 13 s (704 k-points) on 16 vCPUs (AMD EPYC).", "r²SCAN single point (16 atoms, 324 k-points): 14 s on 16 vCPUs (AMD EPYC).", "Together these used 9.9 vCPU-minutes."]}}